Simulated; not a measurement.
{"material": "amorphous Zr₄₃Ba₂₉Ta₂₃Al₅ oxide", "family": "optical oxide films and glasses", "design": {"base": "Zr", "second": "Ba", "second_percent": 29, "third": "Al", "third_percent": 5, "fourth": "Ta", "fourth_percent": 23}, "nominal_atomic_percent": {"Al": 1.79, "Ba": 10.36, "O": 64.29, "Ta": 8.21, "Zr": 15.36}, "method": "One cell of this glass, which learned potentials quenched from the melt and DFT then relaxed. One cell's values scatter about the glass's. Springs kept the hot anions from pairing. So fast a quench leaves more disorder than a real glass has, and the composition may really crystallise or unmix. VASP then calculated the cells in r²SCAN+rVV10 at one k-point, without spin. A cell counts as relaxed if no force is over 0.15 eV/Å. A learned potential proposes how the ions follow a strain or a field, and directions in which it slides are pinned. That can leave one cell's modulus a fifth too high. The moduli are Voigt's averages, an upper bound. Neighbours are counted within 1.32 times the cation's usual distance to its three nearest anions, and their means are over the cations. The mean bond length averages each kind of bond's median. The formation energy is from the elements' crystals and molecules, whose runs had their own cutoff and k-meshes, with no correction. The electrons' responses are plain r²SCAN's. The spectrum is of independent electrons on a finer mesh, with the empty bands raised by HSE06's shift. Tauc's line is fitted where α is 30,000 to 200,000 per cm, and no gap is given where it ends well below the cells' lowest transitions. The index is at 633 nm, from ε∞ in a finite field, with that spectrum's dispersion.", "check_against_measurements": {"summary": "Against measurements on dense films and bulk glasses of oxides and oxynitrides, this method's mean error, and its root-mean-square error in a change, were: density 1% low and 5% (45 cases); Young's modulus 18% low and 21% (29 cases); index 1% high and 3% (34 cases); dielectric constant κ 3% low and 37% (76 cases); Tauc gap 13% low and 23% (31 cases, and 1 with no value). Over amorphous materials of all sorts, they were 1% high and 2% for 50 bond lengths, and 1% high and 13% for 53 coordination numbers. No formation energy or thermal conductivity was compared.", "properties": {"density": {"bar": "met", "least_change_taken_as_resolved": "12%"}, "Young's modulus": {"bar": "missed, with an error in a change of 21% (23% among films), against a bar of 11% and 64% for predicting no change", "least_change_taken_as_resolved": "26%"}, "refractive index": {"bar": "missed, with an error in a change of 4.1% among films, against a bar of 3.5% and 19% for predicting no change", "least_change_taken_as_resolved": "7%"}, "dielectric constant κ": {"bar": "missed, with an error in a change of 37% (45% among films), against a bar of 15% and 90% for predicting no change", "least_change_taken_as_resolved": "57%"}, "Tauc gap": {"bar": "missed, with an error in a change of 23%, against a bar of 9% and 39% for predicting no change", "least_change_taken_as_resolved": "26%"}, "mean bond length": {"bar": "missed, with an error in a change of 2.7% among films, against a bar of 2% and 22% for predicting no change", "least_change_taken_as_resolved": "4%"}, "mean coordination number": {"bar": "missed, with an error in a change of 13% (15% among films), against a bar of 10% and 69% for predicting no change", "least_change_taken_as_resolved": "17%"}}}, "known_limit": "In the comparison with measurements, five of nine films with much La or Zr had a calculated κ of 1.6 to 1.8 times the measured one, though two of LaLuO₃ had a third too little. So a rise in κ that comes from adding either may not be real.", "atoms_in_the_cell": {"Al": 2, "Ba": 10, "O": 63, "Ta": 8, "Zr": 15}, "density_g_per_cm3": 5.96, "youngs_modulus_gpa": 72.211, "mean_coordination": 6.457, "mean_bond_length_angstrom": 2.283, "formation_energy_ev_per_atom": -3.43, "static_dielectric_constant": 17.651, "refractive_index": 1.995, "tauc_gap_ev": 5.225, "bulk_modulus_gpa": 70.116, "shear_modulus_gpa": 27.181, "electronic_dielectric_constant": 3.856, "hse06_gap_between_levels_at_gamma_ev": 5.2, "failures": [], "structure_from_the_learned_potential": {"cubic_cell_side_angstrom": 11.355, "positions_angstrom": {"Al": [[0.923, 6.244, 8.472], [8.855, 5.566, 5.533]], "Ba": [[8.642, 10.13, 2.457], [9.549, 2.831, 4.054], [6.268, 6.917, 8.394], [6.135, 8.039, 4.831], [1.86, 2.09, 9.738], [2.044, 1.334, 2.125], [5.751, 7.47, 0.338], [5.764, 1.65, 3.321], [10.392, 8.517, 6.095], [2.827, 5.511, 3.861]], "O": [[6.207, 9.089, 2.155], [1.098, 8.749, 0.209], [1.551, 9.686, 5.97], [7.405, 4.171, 7.743], [3.535, 5.78, 0.944], [7.122, 0.822, 1.063], [4.886, 3.291, 5.104], [6.906, 9.801, 7.705], [8.062, 9.61, 5.13], [4.465, 0.132, 1.512], [5.241, 5.955, 6.107], [1.334, 4.132, 0.168], [7.654, 8.341, 10.138], [4.076, 2.515, 11.203], [9.177, 3.755, 10.386], [8.607, 3.201, 1.312], [8.213, 5.939, 1.046], [3.669, 8.939, 0.692], [5.893, 0.492, 6.313], [8.444, 6.48, 6.957], [8.108, 5.808, 9.814], [10.101, 4.514, 6.266], [9.211, 6.509, 4.139], [10.864, 8.471, 3.502], [1.074, 3.871, 4.923], [8.239, 1.701, 6.905], [1.46, 9.602, 9.116], [3.962, 7.986, 3.286], [5.753, 5.052, 10.81], [9.279, 10.749, 7.274], [4.214, 9.059, 6.496], [6.399, 10.726, 10.091], [2.186, 2.462, 7.159], [10.461, 3.01, 8.313], [5.155, 3.361, 7.581], [4.993, 10.413, 4.109], [10.758, 1.862, 0.431], [11.094, 0.399, 9.172], [11.213, 10.598, 1.69], [6.857, 2.56, 10.512], [8.482, 1.057, 9.247], [1.303, 7.231, 7.093], [3.396, 11.31, 7.246], [9.679, 8.131, 1.085], [1.122, 4.629, 7.923], [10.834, 5.992, 0.203], [7.581, 4.424, 4.997], [3.614, 3.468, 2.414], [4.016, 8.865, 9.142], [5.222, 1.23, 8.691], [9.159, 10.896, 11.202], [1.695, 11.247, 11.225], [1.059, 6.886, 2.192], [8.04, 0.755, 4.379], [3.314, 1.132, 4.838], [3.883, 11.185, 10.118], [2.439, 10.237, 3.169], [10.076, 9.045, 9.666], [10.684, 4.585, 2.471], [1.991, 6.706, 9.77], [11.018, 1.626, 6.226], [10.555, 6.36, 8.913], [6.162, 3.907, 1.604]], "Ta": [[2.744, 9.731, 10.547], [4.445, 4.073, 0.854], [7.532, 4.482, 0.104], [7.692, 11.232, 6.003], [10.033, 1.165, 7.832], [6.035, 4.321, 6.126], [4.433, 9.627, 2.449], [0.564, 3.408, 6.597]], "Zr": [[8.243, 10.108, 9.367], [9.32, 4.83, 8.363], [2.414, 8.783, 7.532], [6.876, 2.299, 8.466], [9.427, 7.303, 10.586], [3.999, 1.843, 6.628], [0.964, 9.068, 2.31], [10.244, 6.653, 2.407], [10.667, 3.891, 0.611], [8.686, 1.567, 11.316], [5.45, 0.833, 11.173], [5.065, 10.543, 8.282], [1.601, 6.175, 0.267], [11.151, 10.405, 10.93], [3.232, 10.527, 5.209]]}}, "structure_relaxed_by_dft": {"cubic_cell_side_angstrom": 11.352, "positions_angstrom": {"Al": [[0.761, 6.344, 8.451], [9.073, 5.301, 5.285]], "Ba": [[8.297, 9.978, 2.554], [9.61, 2.45, 3.729], [6.791, 7.75, 7.259], [6.474, 6.422, 3.246], [2.026, 2.042, 9.91], [2.125, 1.233, 2.266], [5.485, 7.617, 10.856], [5.734, 1.615, 3.416], [10.493, 8.576, 6.136], [2.589, 5.49, 3.843]], "O": [[6.125, 8.659, 1.829], [0.965, 8.87, 0.22], [1.844, 9.7, 6.001], [7.349, 4.297, 7.769], [3.535, 5.814, 0.868], [7.054, 1.068, 1.182], [4.779, 3.513, 5.006], [6.858, 10.258, 7.954], [7.804, 9.316, 5.442], [4.426, 11.322, 1.546], [5.515, 5.978, 5.989], [1.388, 4.21, 0.119], [7.717, 8.257, 9.77], [4.231, 2.528, 11.329], [9.423, 3.812, 10.463], [8.634, 3.389, 1.39], [8.268, 6.126, 1.143], [3.482, 8.846, 0.679], [5.685, 0.226, 6.076], [8.997, 6.175, 6.789], [8.161, 5.796, 9.923], [10.465, 4.234, 5.413], [9.004, 6.421, 3.963], [10.931, 8.306, 3.64], [1.737, 3.411, 5.231], [7.997, 1.522, 6.985], [1.442, 9.596, 9.012], [4.074, 7.661, 3.315], [5.783, 5.089, 10.922], [9.315, 10.725, 7.246], [4.352, 9.245, 6.741], [6.31, 10.392, 10.593], [2.004, 2.817, 7.599], [9.931, 3.032, 7.96], [5.167, 3.035, 7.403], [5.113, 10.25, 3.923], [10.735, 1.861, 0.72], [10.988, 0.598, 9.36], [11.183, 10.673, 1.97], [7.062, 2.858, 10.563], [8.432, 1.069, 9.384], [1.337, 7.138, 7.009], [3.421, 0.436, 7.198], [9.767, 8.273, 1.176], [0.246, 4.761, 7.941], [10.849, 6.052, 0.251], [7.645, 4.216, 4.968], [3.587, 3.534, 2.441], [3.936, 8.966, 9.206], [5.55, 1.148, 9.143], [9.001, 11.041, 0.146], [1.611, 11.292, 11.323], [1.12, 6.946, 2.133], [8.027, 0.527, 4.402], [3.296, 1.12, 4.625], [3.729, 11.258, 10.108], [2.536, 9.994, 3.248], [9.996, 9.305, 9.949], [10.848, 4.622, 2.538], [1.958, 6.715, 9.664], [11.097, 1.513, 6.351], [10.477, 6.735, 9.004], [6.191, 4.193, 1.816]], "Ta": [[2.572, 9.76, 10.559], [4.501, 4.145, 0.924], [7.594, 4.625, 0.128], [7.513, 11.087, 6.061], [9.912, 1.082, 7.906], [6.11, 4.269, 6.152], [4.437, 9.268, 2.44], [0.397, 3.333, 6.59]], "Zr": [[8.09, 10.223, 9.678], [9.37, 4.972, 8.466], [2.492, 8.68, 7.555], [6.919, 2.4, 8.548], [9.421, 7.432, 10.665], [3.457, 2.312, 6.256], [0.94, 9.068, 2.394], [10.273, 6.665, 2.384], [10.792, 3.928, 0.664], [8.679, 1.729, 0.079], [5.409, 0.711, 11.327], [4.856, 10.784, 8.302], [1.629, 6.257, 0.226], [11.003, 10.595, 11.228], [3.584, 10.565, 5.28]]}}, "run_times": ["melt and quench on the learned potential PET-MAD-S 1.6 (with VASP's single points, to correct its pressure), 6 runs (98 to 104 atoms): 6,346 to 8,851 s each on 4 vCPUs (AMD EPYC).", "r²SCAN+rVV10 relaxation in VASP, 6 runs (98 to 104 atoms): 733 to 3,769 s each on 16 vCPUs (AMD EPYC).", "r²SCAN response to a field in VASP, 4 runs (98 to 104 atoms): 2,300 to 2,770 s each on 16 vCPUs (AMD EPYC).", "r²SCAN+rVV10 force constants in VASP, 4 runs (98 to 104 atoms): 566 to 979 s each on 16 vCPUs (AMD EPYC, Intel Xeon).", "r²SCAN+rVV10 elastic constants in VASP, 6 runs (98 to 104 atoms): 1,048 to 1,645 s each on 16 vCPUs (AMD EPYC).", "HSE06 levels in VASP, 4 runs (98 to 104 atoms): 314 to 576 s each on 16 vCPUs (AMD EPYC, Intel Xeon).", "r²SCAN optical spectrum in VASP, 4 runs (98 to 104 atoms): 853 to 1,584 s each on 16 vCPUs (AMD EPYC)."]}